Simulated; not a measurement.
{"formula": "Sr3ScSn2O9", "space_group": "P-3m1", "property": "Bader charges", "method": {"name": "r²SCAN, with Bader's analysis of the density", "program": "our DFT code", "known_error": "In our tests on over 100 crystals, our DFT code's and VASP's mean charges of an element differed by 0.01 e in the median, and by about 0.3 e at most, in perchlorates, where our DFT code's match a calculation with all the electrons."}, "notes": ["A Bader charge is not an oxidation state: in a salt it's usually smaller, and in an alloy it also counts how the atoms share the space.", "Our own script averages the atoms' charges, and gives any maximum of the density on a bond between two like atoms of a non-metal or metalloid to those atoms.", "Electrons between the atoms, as in an electride, count as an atom's unless the density has a maximum there.", "The values leave out spin–orbit coupling.", "The remaining notes are on the crystal's structure and ground state.", "r²SCAN can give a metal moments that are too large, or that the real one lacks, and can choose the wrong order."], "caution": "The crystal's structure or ground state is in some doubt; see the notes after the results.", "structure": {"cell": {"a": 5.767, "c": 7.064}, "sites": [["Sr", "1a", 0, 0, 0], ["Sr", "2d", "1/3", "2/3", 0.3392], ["Sc", "1b", 0, 0, 0.5], ["Sn", "2d", "1/3", "2/3", 0.8332], ["O", "3e", 0.5, 0, 0], ["O", "6i", 0.1679, 0.8321, 0.6686]], "relaxed_in": "r²SCAN", "starting_structure": "a calculated one from the Alexandria database"}, "values": {"mean_charges_e": {"Sr": 1.65, "Sc": 2.1, "Sn": 2.6, "O": -1.36}, "mean_basin_volumes_Å3": {"Sr": 17.0, "Sc": 7.8, "Sn": 9.2, "O": 14.0}}, "ground_state": {"method": "r²SCAN", "program": "our DFT code", "energy_above_hull_meV_per_atom": 61, "magnetic_order": "ferromagnetic", "kind_of_order_is_decided_in_this_method": false}, "notes_on_the_results": {"notes": ["The remaining notes are on the crystal's structure and ground state.", "The magnetic order is undecided, since the lowest states are too close to rank with confidence.", "The ground state's Fermi level lies about 0.3 eV below a gap of about 3.8 eV, with 1 hole between them for every 15 atoms. The crystal's carriers and moments are those of holes in its anions' p bands. A functional without exact exchange spreads such holes too far, and so can a hybrid on the same symmetric structure. A real crystal would probably trap them, on single anions or in bonds between two, and not be a magnetic metal."]}, "run_times": {"this_property": ["Our DFT code, r²SCAN single point with Bader charges (15 atoms, 525 k-points, spin-polarised): 22 s on 16 vCPUs (AMD EPYC)."]}}